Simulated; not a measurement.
{"formula": "NbPdCu2", "space_group": "Pmmn", "property": "relaxed structure and formation energy", "method": {"name": "r²SCAN", "program": "dft", "known_error": "On alloys and other crystals with few anions or none in our tests, it missed measured formation enthalpies by 0.05 eV per atom and volumes by 1.5% on average. Its competing phases and elements may have used any of our builds. Put on one zero, their energies agreed within 0.13 meV per atom in nine of ten, but about one magnetic run in fifty ended in another state."}, "notes": ["A learned potential took the relaxation's first steps, and DFT finished it. No distortion of lower symmetry was looked for, except any that an order of spins or orbitals brings, so the crystal may be unstable against one.", "The hull is built from a list of measured and predicted phases of these elements, in the same method. Most of those were relaxed by a learned potential and then loosely by DFT, which in a few left the potential's cell as it was.", "In our tests the cohesive energies of 22 transition metals missed by 0.4 eV per atom on average, and a compound carries its elements' errors in proportion.", "The states at the Fermi level are averaged over about 0.1 eV.", "The formation energy is relative to bcc Nb, fcc Pd (ferromagnetic in r²SCAN, unlike the real metal; the moments lower that metal by about 10 meV per Pd atom) and fcc Cu.", "Our list of phases has no other structure of this formula, so none was compared."], "structure": {"origin_choice": 2, "cell": {"a": 4.422, "b": 5.556, "c": 4.537}, "sites": [["Nb", "2a", 0.25, 0.25, 0.1595], ["Pd", "2b", 0.25, 0.75, 0.1693], ["Cu", "4e", 0.25, 0.5019, 0.6582]], "relaxed_in": "r²SCAN", "before_relaxation": {"source": "a calculated one from the Open Quantum Materials Database", "space_group": "Pmmn", "origin_choice": 2, "cell": {"a": 4.454, "b": 5.597, "c": 4.575}, "sites": [["Nb", "2a", 0.25, 0.25, 0.1594], ["Pd", "2b", 0.25, 0.75, 0.1684], ["Cu", "4e", 0.25, 0.5026, 0.6589]]}}, "values": {"formation_energy_eV_per_atom": -0.095, "energy_above_hull_meV_per_atom": 75, "cohesive_energy_eV_per_atom": 4.68, "band_gap_eV": 0.0, "states_at_fermi_level_per_eV_per_atom": 0.55, "unenhanced_sommerfeld_coefficient_mJ_per_K2_per_mol_of_atoms": 1.29, "density_g_per_cm3": 9.73, "volume_Å3_per_atom": 13.93, "magnetic_order": "none", "dimensions_of_bonding": 3, "is_polar": false, "nearest_neighbours_Å": {"Pd–Cu": 2.61, "Nb–Cu": 2.66}, "neighbours": {"Nb": "8 Cu (2 at 2.66, 2 at 2.67 and 4 at 2.73 Å) and 4 Pd (2 at 2.67 and 2 at 2.78 Å) [anticuboctahedron]", "Pd": "8 Cu (2 at 2.61, 2 at 2.70 and 4 at 2.73 Å) and 4 Nb (2 at 2.67 and 2 at 2.78 Å) [anticuboctahedron]", "Cu": "4 Pd (1 at 2.61, 1 at 2.70 and 2 at 2.73 Å), 4 Cu (2 at 2.64, 1 at 2.76 and 1 at 2.80 Å) and 4 Nb (1 at 2.66, 1 at 2.67 and 2 at 2.73 Å) [anticuboctahedron]"}, "shortest_distances_of_other_pairs_Å": {"Nb–Nb": 3.83, "Pd–Pd": 3.87}, "lowest_mixture_of_other_formulas": [{"formula": "Cu", "share_of_atoms": 0.5}, {"formula": "NbPd2", "space_group": "Immm", "share_of_atoms": 0.25, "formation_energy_eV_per_atom": -0.436, "structure_is_from": "the Materials Project"}, {"formula": "Nb2Pd", "space_group": "Fmmm", "share_of_atoms": 0.25, "formation_energy_eV_per_atom": -0.244, "structure_is_from": "the Materials Project"}], "energy_above_that_mixture_meV_per_atom": 75}, "notes_on_the_results": {"notes": ["No lower state came from starting with parallel or opposed spins."]}, "run_times": {"relaxation_and_ground_state": ["The learned potential PET-MAD, first guess at the structure, which DFT may not use (8 atoms): 17 s on 4 vCPUs (AMD EPYC).", "r²SCAN single point, 9 runs (8 atoms): from 8 s (300 k-points, light settings) to 25 s (300 k-points, spin-polarised, light settings) on 4 vCPUs (Intel Xeon), summing to 2.3 min.", "r²SCAN single point, 4 runs (16 atoms, spin-polarised, light settings): from 8 s (150 k-points) to 14 s (144 k-points) on 16 vCPUs (AMD EPYC), summing to 45 s.", "r²SCAN relaxation (8 atoms, 320 k-points, 5 steps): 10 s on 16 vCPUs (AMD EPYC).", "r²SCAN single point with band energies (8 atoms, 360 k-points, bands at 354 k-points): 9 s on 16 vCPUs (AMD EPYC).", "Together these used 28 vCPU-minutes."]}}